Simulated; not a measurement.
{"formula": "NiB", "space_group": "Cmcm", "property": "relaxed structure and ground state", "method": {"name": "LDA", "program": "dft", "in_general": "The crystal is relaxed with density functional theory in a plane-wave PAW code, using LDA, the local density approximation, with spin. DFT starts from a learned potential's guess (PET-MAD or PET-OMat) where that lies near the starting structure, and from the starting structure too where the guess goes far. A few collinear magnetic orders are tried wherever a moment survives, and the relaxation keeps the starting symmetry unless such an order lowers it. All this is at 0 K, for perfectly ordered crystals, without zero-point energy, spin–orbit coupling, a Hubbard U or long-range dispersion forces.", "caveats": ["Its PAW files were made for PBE, and in tests two programs' LDA formation energies typically differed by 0.01 eV per atom, and by 0.02 in oxides."]}, "values": {"volume_Å3_per_atom": 7.63, "density_g_per_cm3": 7.56, "formation_energy_eV_per_atom": -0.309, "band_gap_eV": 0.0, "magnetic_order": "none"}, "structure": {"cell": {"a": 2.863, "b": 7.237, "c": 2.946}, "sites": [["Ni", "4c", 0, 0.1469, 0.25], ["B", "4c", 0, 0.4318, 0.25]], "relaxed_in": "LDA", "starting_structure": "a measured one from the Crystallography Open Database", "before_relaxation": {"space_group": "Cmcm", "cell": {"a": 2.925, "b": 7.396, "c": 2.966}, "sites": [["Ni", "4c", 0, 0.146, 0.25], ["B", "4c", 0, 0.44, 0.25]]}}, "measured": ["Measured at an unlisted temperature: a = 2.925 Å, b = 7.396 Å and c = 2.966 Å (Wyckoff, Crystal Structures, volume 1, 1963; COD 9008947). The relaxed volume is 4.9% smaller. In the measured cell, the relaxed fractional coordinates put every atom within 0.07 Å of its measured place."], "notes_on_the_results": {"notes": ["Relaxed NiB: space group Cmcm, 4 atoms in the primitive cell, 7.63 Å³ per atom, 7.56 g/cm³", "Neighbours: Ni has 7 B (1 at 2.06, 2 at 2.12 and 4 at 2.13 Å) and 6 Ni (4 at 2.54 and 2 at 2.59 Å). B has 2 B at 1.77 Å (112° apart) and 7 Ni (1 at 2.06, 2 at 2.12 and 4 at 2.13 Å).", "Formation energy: −0.309 eV per atom, from ferromagnetic fcc Ni (space group Fm-3m) and α-rhombohedral B (space group R-3m).", "Magnetism: no moments. No lower state came from starting with parallel spins.", "Band gap (LDA): none, so it is a metal. The density of states at the Fermi level, averaged over about 0.1 eV, is 0.27 per eV per atom."]}, "run_times": {"this_calculation": ["LDA single point, 4 runs (4 atoms): from 8 s (288 k-points, spin-polarised) to 11 s (1,050 k-points, spin-polarised, light settings) on 4 vCPUs (AMD EPYC), summing to 36 s.", "LDA relaxation (4 atoms, 1,200 k-points, 6 steps): 19 s on 4 vCPUs (AMD EPYC).", "LDA relaxation (4 atoms, 6,804 k-points, 7 steps): 18 s on 16 vCPUs (Intel Xeon).", "LDA single point with band energies (4 atoms, 1,440 k-points, bands at 1,042 k-points): 13 s on 4 vCPUs (Intel Xeon).", "Together these used 9.3 vCPU-minutes."]}}